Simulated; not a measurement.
{"formula": "Ti10Sn6Sb", "space_group": "P-31m", "property": "Mössbauer parameters", "of": {"nucleus": "121Sb"}, "method": {"name": "r²SCAN", "program": "dft", "known_error": "In our tests its isomer shifts missed 16 measured ones by 0.5 mm/s on average, and its quadrupole couplings missed 83 measured ones of various elements, three of them Sb's, by 10% in the median."}, "notes": ["The parameters are for atoms at rest. Velocities are for the γ ray of 37.13 keV. The coupling is eQVzz, for the ground level's tabulated quadrupole moment Q of −543 mb (Stone, IAEA, INDC(NDS)-0833, 2021).", "The hyperfine field rests on the calculated magnetic order, leaves out its orbital and dipolar parts, and isn't given as a value. At Sb in Pd₂MnSb it was 15% too large (Phys. Rev. C 13, OSTI 7362589).", "The isomer shift is against InSb, from the density at the nucleus by a straight line that is fitted to the measured shifts of 16 sites. In our tests that line put InSb itself at +0.47 mm/s, and not at zero. How well it ranks similar crystals hasn't been tested.", "Spin–orbit coupling is left out, which can move the gradients at and beside Sn and Sb. In our tests it moved some heavy elements' by next to nothing, and Bi's in Bi₂Se₃ by over half.", "The gradients are those of the magnetic state, whose order, uneven filling of the orbitals or slight distortion can give a site a gradient or an asymmetry that the structure's symmetry forbids."], "caution": "The crystal's structure or ground state is in some doubt; see the notes after the results.", "values": {"sites": {"Sb": {"isomer_shift_mm_per_s": 1.16, "quadrupole_coupling_mm_per_s": 2.26, "Vzz_1e21_V_per_m2": -5.16, "asymmetry": 0, "Vzz_axis": "along c", "contact_hyperfine_field_T": null}}}, "structure": {"cell": {"a": 8.189, "c": 5.589}, "sites": [["Ti", "2c", "1/3", "2/3", 0], ["Ti", "2d", "1/3", "2/3", 0.5], ["Ti", "6k", 0.2668, 0, 0.2736], ["Sn", "6k", 0.3893, 0, 0.7558], ["Sb", "1a", 0, 0, 0]], "relaxed_in": "r²SCAN", "starting_structure": "a guess, made by putting other elements into another crystal's structure, and relaxing or resizing it with learned potentials"}, "ground_state": {"method": "r²SCAN", "program": "dft", "energy_above_hull_meV_per_atom": 0, "magnetic_order": "antiferromagnetic"}, "notes_on_the_results": {"notes": ["At Sb the calculation gives a contact hyperfine field of size 0.7 T.", "By Löwdin's projections, Sb's valence shell holds 1.53 s and 3.72 p electrons, of which the p orbital along the axis of Vzz holds 1.31 electrons, and the two across it 1.20 each on average. These counts move charge from anions to cations, so they compare only between sites with like neighbours, and to about 0.03 electron. In our tests an imbalance of under 0.2 electron followed the gradient poorly. In a few test crystals an s electron was worth about −19 mm/s of shift, and a p electron +1.", "The remaining notes are on the crystal's structure and ground state.", "Only some starts reach its moments, and DFT often gives such a metal moments that the real one lacks, so this one's may not be real."]}, "run_times": {"this_property": ["r²SCAN single point with electric field gradients, 2 runs (34 atoms, spin-polarised): 68 s (81 k-points) and 1.9 min (245 k-points) on 16 vCPUs (AMD EPYC).", "r²SCAN single point (34 atoms, 180 k-points, spin-polarised): 2.6 min on 16 vCPUs (AMD EPYC).", "Together these used 89 vCPU-minutes."]}}